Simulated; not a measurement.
{"formula": "Cs3PaU2As6", "space_group": "C2/m", "property": "refractive index and optical absorption", "method": {"name": "r²SCAN+rVV10 by independent particles, moved to HSE06's gap, without excitons, local fields, phonons or spin–orbit coupling", "program": "dft", "known_error": "We have no test on magnets, and in our tests on 54 other crystals with direct gaps over 1.2 eV, it missed the refractive index measured below the gap by 3% on average."}, "notes": ["Spin–orbit coupling, which is left out, splits a partly filled f shell, and may change the gap and this spectrum markedly.", "The onsets share the error of HSE06's gap. We have no test on such magnets, and in our tests on four magnetic dioxides of actinides HSE06 missed the measured gap by 0.3 eV on average.", "Coordinates of k are in the reciprocal axes of the conventional cell.", "The remaining notes are on the crystal's structure and ground state.", "Few compounds of Pa have been made, so a missing competing phase is likelier than usual.", "A partly filled 5f shell has several states in r²SCAN, and a calculation can end in one that is up to 0.1 eV per atom above the lowest, with another gap and another ranking of the magnetic orders.", "The ground state's moments on uranium are the spins alone, without the orbital moments that spin–orbit coupling brings. The real moments on uranium, and their order, may be quite different, or they may vanish.", "With spin–orbit coupling a gap in r²SCAN+rVV10 is usually too narrow, so it needn't be nearer the real one than the gap without.", "r²SCAN+rVV10 can choose the wrong magnetic order, or give one to a crystal that really has none."], "caution": "The crystal's structure or ground state is in some doubt; see the notes after the results.", "values": {"refractive_index_at_long_wavelengths": 3.16, "electronic_permittivity": 9.98, "refractive_index_at_589_nm": 3.26, "refractive_index_at_589_nm_by_polarisation": {"at 4° from a": 3.41, "along b": 3.39, "nearly perpendicular to the ab plane": 3.19}, "birefringence_at_long_wavelengths": 0.703, "birefringence_at_589_nm": 0.219, "abbe_number": null, "onset_of_direct_absorption_at_1_per_μm_eV": 1.44, "onset_above_band_gap_eV": 0.37, "onset_of_direct_absorption_at_10_per_μm_eV": 1.56, "direct_absorption_at_589_nm_per_μm": 32, "efficiency_of_an_ideal_solar_cell_0.5_μm_thick_by_direct_absorption_percent": 22.7}, "structure": {"cell": {"a": 7.39, "b": 12.8, "c": 8.644, "beta": 106.56}, "sites": [["Cs", "2a", 0, 0, 0], ["Cs", "4g", 0, 0.3338, 0], ["Pa", "2d", 0, 0.5, 0.5], ["U", "4h", 0, 0.1667, 0.5], ["As", "4i", 0.222, 0, 0.6705], ["As", "8j", 0.2243, 0.3326, 0.6707]], "relaxed_in": "r²SCAN+rVV10", "starting_structure": "a calculated one from the Alexandria database"}, "ground_state": {"method": "r²SCAN+rVV10", "program": "dft", "energy_above_hull_meV_per_atom": 42, "magnetic_order": "antiferromagnetic"}, "notes_on_the_results": {"notes": ["Every transition is moved up by 0.52 eV, which makes the least direct gap 1.37 eV, as in HSE06. The band gap in HSE06 is 1.08 eV, and without phonons nothing is absorbed between the two.", "The transition across r²SCAN+rVV10's least direct gap, at the zone-boundary point k = (0, 1, 0.5), is weak: its Kane energy 2|p|²/m is 0.01 eV, as a mean over polarisations. The first transition at that point whose mean Kane energy is 1 eV or more lies 2.01 eV higher.", "The polarisations' onsets lie close together: their spread, from where one reaches 1 per μm to where all do, is 0.02 eV.", "Up to 8 eV, the mean ε₂, smoothed by 0.1 eV, has peaks of 11 at 2.7 eV and 7.1 at 6.9 eV.", "Light of 589 nm lies above the direct gap, so the index there is the real part of a complex one, which we haven't tested and which can change fast with the wavelength. The mean index doesn't rise from 656 nm to 486, where it is 3.88 and 3.47, so it has no Abbe number.", "Sunlight (AM1.5G) offers 44.7 mA/cm² above the band gap of 1.08 eV, of which a film 500 nm thick on a mirror, with no reflection at its front, absorbs 31.8 by direct transitions. With only the radiative loss of a perfect absorber with that gap, a film's efficiency would be 22.7%.", "In a magnet one shift for all transitions is crude, and those within an ion's own shell, which colour many such crystals, are missing. With Pa and uranium, spin–orbit coupling could lower the edge by anything from almost nothing to about 1.2 eV, and no value from this spectrum is corrected for that. If p, d or f levels of Pa and uranium form a band edge, spin–orbit coupling mixes them, which can brighten a weak or forbidden transition, though not one that parity forbids. r²SCAN+rVV10 misplaces the f levels of Pa and uranium, so the transitions from or to them are unreliable.", "The remaining notes are on the crystal's structure and ground state.", "At its size, the gap in r²SCAN+rVV10 is typically 20 to 40% too narrow, by our tests, and can be under half the real one."]}, "run_times": {"this_property": ["HSE06 single point with band energies, 2 runs (12 atoms, 3×3×3 k-mesh, bands at 11 k-points, spin-polarised): 11 to 17 min each on 16 vCPUs (Intel Xeon).", "PBEsol+U single point, 2 runs (12 atoms, 8 k-points, spin-polarised): 48 to 61 s each on 4 vCPUs (Intel Xeon).", "PBEsol+U search for the lowest filling of the orbitals (12 atoms, 8 k-points, spin-polarised, light settings): 60 s on 4 vCPUs (Intel Xeon).", "r²SCAN+rVV10 single point with independent-particle optics, 2 runs (12 atoms, 100 k-points, spin-polarised): 2.9 min (1 k-point for the optics, 56 empty bands) and 17 min (104 empty bands, k·p interpolation between the k-points) on 16 vCPUs (Intel Xeon).", "Together these used 13 vCPU-hours."]}}